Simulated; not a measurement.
{"formula": "Pb2SeBr2", "space_group": "R-3m", "property": "spin–orbit splittings at the band edges", "method": {"name": "r²SCAN with spin–orbit coupling", "program": "dft", "known_error": "In our tests on 11 semiconductors with no atom heavier than tellurium, r²SCAN's split-off energies were typically 5% under the measured ones (in Carrier and Wei, arXiv:cond-mat/0403409), while its gaps are usually too narrow, and its spin splittings have had only one test against measurement (Sakano et al., arXiv:1205.3005)."}, "notes": ["The bands, and so the gap, were made self-consistent with spin–orbit coupling, with no atom moved.", "The crystal has an inversion, which with time reversal keeps every level twofold, so no band's spins are split.", "The ground state's gap with the coupling is from another run, whose band edges were sought in another way.", "The remaining notes are on the crystal's structure and ground state.", "Without spin–orbit coupling, the gap in r²SCAN+rVV10 of a compound of Pb, Bi or Po can be far wider than the real one, as it is in PbTe and Bi₂Te₃.", "With spin–orbit coupling a gap in r²SCAN+rVV10 is usually too narrow, so it needn't be nearer the real one than the gap without."], "structure": {"cell": {"a": 4.362, "c": 29.621}, "sites": [["Pb", "6c", 0, 0, 0.3934], ["Se", "3a", 0, 0, 0], ["Br", "6c", 0, 0, 0.2161]], "relaxed_in": "r²SCAN+rVV10", "starting_structure": "a calculated one from the Alexandria database"}, "values": {"r²SCAN_gap_without_the_coupling_eV": 1.75, "r²SCAN_gap_with_the_coupling_eV": 1.2, "valence_top_at": "Γ", "conduction_bottom_at": "Γ", "valence_spin_splitting_meV": 0, "valence_spin_splitting_coefficient_α_eV_Å": 0, "conduction_spin_splitting_meV": 0, "conduction_spin_splitting_coefficient_α_eV_Å": 0}, "ground_state": {"method": "r²SCAN+rVV10", "program": "dft", "energy_above_hull_meV_per_atom": 34, "magnetic_order": "none"}, "notes_on_the_results": {"notes": ["Without the coupling, neither edge is a threefold level that lies clear of the other bands, so no split-off energy is given."]}, "run_times": {"this_property": ["r²SCAN single point, 2 runs (5 atoms): 4 s (64 k-points) and 6 s (338 k-points) on 4 vCPUs (Intel Xeon).", "r²SCAN single point with band energies, 2 runs (5 atoms, 64 k-points): 5 s (bands at 48 k-points) and 7 s (bands at 7 k-points) on 4 vCPUs (Intel Xeon).", "r²SCAN+SOC single point with band energies (5 atoms, 64 k-points, with a search for the band edges over many further k-points): 6 s on 16 vCPUs (Intel Xeon).", "Together these used 3.1 vCPU-minutes."]}}